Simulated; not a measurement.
{"formula": "Mn2Fe7", "space_group": "P-3m1", "property": "optical response and colour of a metal", "method": {"name": "r²SCAN", "program": "dft", "known_error": "In our tests on 21 metals, its reflectance near 633 nm missed the measured one by 4 percentage points in the median, but by 19 to 28 in copper, TiN and AuAl₂, and in an earlier test by 38 in VN."}, "notes": ["The spectrum is that of independent particles, without local fields or spin–orbit coupling. The free electrons' damping isn't calculated, but taken as 0.1 eV. The transitions between bands are smeared by 0.1 eV, and their lifetimes, which would smooth peaks and dips, are left out.", "A reflectance is a flat surface's at normal incidence, and the colour is that of its mirror reflection in daylight. They and ε are means over polarisations. The film is free-standing and has that mean ε, and the sunlight is AM1.5G. The sphere is far smaller than the wavelength, and a value for a range is a mean over photon energy. The dip is the lowest clear local minimum from 390 to 750 nm, and its place is only rough.", "These are the figures of the magnetic order that is given, and can change much with that order. The plasma energy and colour can be far off if the moments are false.", "The lowest plasmon is taken as the first energy at which ε₁ rises through zero with an ε₂ under 2, or under 5 if that zero is sharp. The strongest peak of energy loss can lie far higher.", "The remaining notes are on the crystal's structure and ground state.", "r²SCAN puts the magnetic metals Cr, Fe and Co too low in energy beside many of their compounds, so one that has been made can seem unstable, most of all where that element is among its competing phases.", "r²SCAN can give a metal moments that are too large, or that the real one lacks, and can choose the wrong order."], "structure": {"cell": {"a": 4.139, "c": 7.588}, "sites": [["Mn", "2d", "1/3", "2/3", 0.2283], ["Fe", "1a", 0, 0, 0], ["Fe", "2c", 0, 0, 0.3386], ["Fe", "2d", "1/3", "2/3", 0.5652], ["Fe", "2d", "1/3", "2/3", 0.8929]], "relaxed_in": "r²SCAN", "starting_structure": "a calculated one from the Open Quantum Materials Database"}, "values": {"unscreened_plasma_energy_of_free_electrons_eV": 5.57, "least_unscreened_plasma_energy_over_polarisations_eV": 5.49, "polarisation_of_plasmon_and_onset": "none, as they are those of the mean ε", "lowest_plasmon_eV": 6.99, "interband_onset_eV": null, "reflectance_percent": {"450 nm": 45, "550 nm": 47, "633 nm": 48, "650 nm": 48}, "permittivity_at_633_nm": {"ε1": -0.09, "ε2": 14}, "dip_in_reflectance": {"wavelength_nm": 450, "reflectance_percent": 45}, "interband_ε2": {"0.5 eV": 74, "0.75 eV": 31, "1 eV": 18, "1.25 eV": 14, "1.5 eV": 13, "2 eV": 13, "3 eV": 14, "5 eV": 6.5}, "plasmonic_quality_−ε1/ε2_at_633_nm": 0.01, "colour_CIELAB": {"L*": 74, "a*": 0, "b*": 2, "C*": 2}, "sunlight_absorbed_by_an_opaque_piece_percent": 40, "daylight_through_a_10_nm_film_percent": 31, "width_of_hyperbolic_range_eV": 0.0, "absorption_of_a_small_sphere_in_water_um2_per_um3": {"400 to 700 nm": 17, "700 to 1350 nm": 7.4}, "mean_interband_ε2_from_800_to_2500_nm": 26}, "ground_state": {"method": "r²SCAN", "program": "dft", "energy_above_hull_meV_per_atom": 104, "magnetic_order": "ferromagnetic"}, "notes_on_the_results": {"notes": ["The free electrons' plasma energy is 5.57 eV (5.5 across c and 5.7 along c). The mean ε₁ first rises through zero at 1.97 eV, but with an ε₂ of 14 that is too damped to count as a plasmon. The lowest zero that is sharp, or has little loss, is the plasmon at 6.99 eV. By axis, the lowest plasmons are: 7.00 eV (a zero at 1.96 eV is too damped) across c and 6.98 eV (a zero at 1.98 eV is too damped) along c.", "Up to 8 eV, the mean ε₂ of the transitions between bands has local peaks of 16 at 3.5 eV and 5.1 at 7.7 eV. It is already over 1 at 0.3 eV, the lowest energy that is looked at, so no onset is given. A clear window, in which it stays under 1 just above the plasmon, is looked for only where the plasmon lies under 5 eV.", "The absorption of a small sphere of it in water has no strong, clear peak between 0.5 and 5 eV, but rises to 79 μm² per μm³ by 5 eV. The sphere's plasmon needs ε₁ near −3.5 and a small ε₂."]}, "run_times": {"this_property": ["r²SCAN single point with independent-particle optics (9 atoms, 972 k-points, 82 empty bands, spin-polarised): 14 min on 16 vCPUs (AMD EPYC)."]}}